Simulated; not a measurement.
{"material": "bilayer CrAsS₄", "family": "van der Waals bilayers", "design": {"layer": "CrAsS4"}, "joint": "bilayer CrAsS₄", "method": "Two layers in vacuum, at 0 K, with their atoms and lattice relaxed in r²SCAN+rVV10 (PAW, 500 eV, and 700 eV for the lattice). They are also pressed up to 1.2 Å closer and relaxed again, and the lower minimum is kept. Stiffnesses are those between the layers' centres of mass, with each plane of atoms free to move as a whole, and that for shear is the mean of two directions. The parted layers keep the joint's lattice. Where a crystal has two unlike gaps that alternate, only one is calculated. Band gaps are found on a k-mesh, where any spin–orbit shift is r²SCAN's, and any shift to HSE06 is interpolated from a mesh that may be coarser. Energies and forces have no spin–orbit coupling or dipole correction. No other stacking, magnetic order or charge-density wave is sought.", "check_against_measurements": {"summary": "Against the shear modes of few-layer graphene, hBN and 18 stacks of chalcogenides, measured by Raman scattering or pump and probe, the mean shear stiffness was 38% off in a change between two of them, and it met the check's bar only without Bi₂Te₃ (Zhao et al., 2014), which had been set aside beforehand. It was too low in every case, and by 26 to 62% in the tellurides, among them MnBi₂Te₄ (Bartram et al., 2022), the only magnet or ternary, and one crystal's softer direction was threefold off (Froehlicher et al., 2017). Against breathing modes the normal stiffness was too low in 17 of 20 crystals, and most of its error is from Bi₂Te₃ and MnBi₂Te₄, whose measurements others contradict. The gap was 0.15 Å wider on average than 26 bulk crystals' (Crystallography Open Database), or 0.08 Å without the four whose outermost atoms are pnictogens. The work of separation missed its bar, and at 0.19 J/m² off in a change did no better than predicting none.", "properties": {"shear stiffness": {"bar": "met", "least_change_taken_as_resolved": "40%"}, "normal stiffness": {"bar": "missed, with an error in a change of 76% on all 20 crystals, against a bar of 28%, and 104% for predicting no change", "least_change_taken_as_resolved": "80%"}, "gap between the layers": {"bar": "missed, with an error in a change of 0.33 Å, against a bar of 0.15, and 0.64 for predicting no change", "least_change_taken_as_resolved": "0.35 Å"}}, "failed": {"work of separation": "an error in a change of 0.19 J/m², against a bar of 0.10 and 0.19 for predicting no change"}}, "start": "The layers began as they lie in a library's structure of the crystal, which a learned potential had relaxed. The library doesn't list that structure as measured. Their gap began at 3.25 Å. Once relaxed, they were pressed 1.2 Å closer and relaxed again, which led to the same energy, within 0.002 J/m².", "spins": "The spins began parallel. The cell's moment is 12.00 μB.", "k_mesh": [10, 9], "values": {"normal_stiffness_GPa_per_nm": 51.0, "breathing_mode_per_cm": 37.2, "breathing_mode_share_of_rigid_motion": 1.0, "shear_stiffness_GPa_per_nm": 16.9, "shear_modes_per_cm": [21.4, 21.5], "gap_between_outermost_nuclei_angstrom": 2.516, "nearest_atoms": "S–S", "nearest_distance_angstrom": 3.64, "work_of_separation_J_per_m2": 0.265, "rigid_pull_angstrom_and_J_per_m2": [[-0.3565, 0.0485], [-0.1765, 0.0099], [0.0035, 0.0], [0.1835, 0.0074], [0.3635, 0.0245], [0.5435, 0.0461], [0.7235, 0.069], [0.9035, 0.0914], [1.0835, 0.1123]], "one_layer_as_it_lies_in_the_joint": {"method": "HSE06 without spin–orbit coupling", "band_gap_eV": 1.53}, "bilayer": {"method": "HSE06 without spin–orbit coupling", "band_gap_eV": 1.45}}, "structure_before_relaxing": {"lattice_angstrom": [[6.81, 0.0, 0.0], [-3.966, 6.1877, 0.0], [0.0, 0.0, 25.92]], "symbols": ["Cr", "S", "S", "Cr", "As", "S", "As", "S", "S", "S", "S", "S", "Cr", "S", "S", "Cr", "As", "S", "As", "S", "S", "S", "S", "S"], "positions_angstrom": [[-2.964, 4.624, 9.549], [-1.642, 5.476, 11.337], [3.741, 2.398, 10.549], [-1.002, 1.564, 9.549], [0.057, 4.401, 10.496], [0.88, 0.564, 8.346], [2.787, 1.787, 8.602], [1.964, 5.624, 10.752], [-0.897, 3.79, 8.549], [2.52, 3.779, 7.761], [0.324, 2.409, 11.337], [4.486, 0.712, 7.761], [-2.761, 4.754, 16.371], [-1.439, 5.606, 18.159], [3.944, 2.528, 17.371], [-0.799, 1.694, 16.371], [0.26, 4.531, 17.318], [1.083, 0.694, 15.168], [2.99, 1.917, 15.424], [2.167, 5.754, 17.574], [-0.694, 3.92, 15.371], [2.723, 3.909, 14.583], [0.527, 2.539, 18.159], [4.689, 0.842, 14.583]], "layer": [0, 0, 0, 0, 0, 0, 0, 0, 0, 0, 0, 0, 1, 1, 1, 1, 1, 1, 1, 1, 1, 1, 1, 1]}, "structure": {"lattice_angstrom": [[6.7086, -0.0074, 0.0], [-3.9136, 6.106, 0.0], [0.0, 0.0, 25.92]], "symbols": ["Cr", "S", "S", "Cr", "As", "S", "As", "S", "S", "S", "S", "S", "Cr", "S", "S", "Cr", "As", "S", "As", "S", "S", "S", "S", "S"], "positions_angstrom": [[-2.864, 4.602, 9.874], [-1.565, 5.44, 11.7], [3.695, 2.369, 10.856], [-0.928, 1.582, 9.874], [0.097, 4.369, 10.861], [0.962, 0.617, 8.648], [2.827, 1.812, 8.887], [1.964, 5.566, 11.094], [-0.781, 3.807, 8.896], [2.539, 3.766, 8.047], [0.376, 2.412, 11.7], [4.482, 0.734, 8.047], [-2.786, 4.652, 16.043], [-1.488, 5.493, 17.869], [3.776, 2.42, 17.021], [-0.85, 1.632, 16.043], [0.168, 4.415, 17.029], [1.031, 0.661, 14.823], [2.898, 1.857, 15.056], [2.033, 5.61, 17.269], [-0.701, 3.858, 15.061], [2.619, 3.815, 14.216], [0.456, 2.461, 17.869], [4.56, 0.786, 14.216]], "layer": [0, 0, 0, 0, 0, 0, 0, 0, 0, 0, 0, 0, 1, 1, 1, 1, 1, 1, 1, 1, 1, 1, 1, 1]}, "run_times": ["r²SCAN+rVV10 relaxation of the lattice in the DFT code, 2 runs (24 atoms): 1,252 to 1,581 s each on 16 vCPUs (AMD EPYC, Intel Xeon).", "r²SCAN+rVV10 relaxation, 3 runs (12 to 24 atoms): 61 to 392 s each on 16 vCPUs (AMD EPYC).", "r²SCAN+rVV10 single points, 90 runs (24 atoms): 54 to 400 s each on 16 vCPUs (AMD EPYC, Intel Xeon).", "r²SCAN+rVV10 band edges, 4 runs (12 to 24 atoms): 36 to 66 s each on 16 vCPUs (AMD EPYC, Intel Xeon).", "HSE06 band edges, 2 runs (12 to 24 atoms): 270 to 565 s each on 16 vCPUs (Intel Xeon)."]}